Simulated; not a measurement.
{"formula": "YAu2Si2", "space_group": "P4/nmm", "property": "orbital make-up of the electronic states", "method": {"name": "r²SCAN, with Löwdin's projections of the states", "program": "our DFT code", "known_error": "In our tests on 61 crystals, our DFT code and VASP agreed within 0.05 eV on a centre and 1 point on a share nine times in ten, but another choice of orbitals often changes a share by 10 to 60% of itself, and typically moves a centre by 0.1 eV, or by 0.3 for an early metal's d and 0.7 for a metal's p."}, "notes": ["Our DFT code projects the states on free atoms' orbitals, made orthogonal by Löwdin's method, and our own script averages over energy, so counts and shares are approximate.", "A shell's centre is the mean energy of the middle 80% of its filled states, over all its element's atoms, and its marks are the means around their 10% and 90% points. Its count includes its share of the bonds, so a formally empty shell has one too.", "Energies are from the Fermi level, and states are counted down to −12 eV, or −17 for Y 4d and Si 3p. A shell may have gaps between its marks, so its centre is a mean and needn't be a level. Weight in a distant band can pull a mark far out, and the centre too.", "Densities of states are of both spins, and are converged to about 5%, except beside narrow peaks and in dips. Those at the Fermi level are averaged over about 0.1 eV, so beside a steep edge they take in its tail.", "The rest of the states lies in shells that aren't named, such as most elements' outer s, or in no orbital, as between the atoms. Most metals' empty p shells aren't projected on, so their neighbours' counts and shares take in part of that weight.", "The d shell of Y is wide enough to take in part of the neighbours' states, so its weight in the filled states and at the Fermi level can be too high.", "These states are calculated without spin–orbit coupling, which would split Au 5d."], "values": {"filled_shells": {"Y 4d": {"electrons_per_atom": 2.2, "centre_eV": -3.0, "lower_mark_eV": -8.3, "upper_mark_eV": -0.5}, "Au 5d": {"electrons_per_atom": 9.5, "centre_eV": -6.12, "lower_mark_eV": -7.7, "upper_mark_eV": -3.9}, "Si 3p": {"electrons_per_atom": 3.1, "centre_eV": -4.24, "lower_mark_eV": -8.0, "upper_mark_eV": -1.0}}, "states_at_the_fermi_level_per_eV_per_atom": 0.28, "mean_states_per_eV_per_atom_in_ranges_from_the_fermi_level": {"−1.5 to 0 eV": 0.35, "−0.3 to 0 eV": 0.31, "0 to 0.3 eV": 0.31, "0 to 1.5 eV": 0.29}, "shares_at_the_fermi_level_percent": {"Si 3p": 38, "Y 4d": 31, "Au 5d": 14, "the rest": 17}, "states_at_the_fermi_level_per_eV_per_atom_of_its_element": {"Y 4d": 0.43, "Au 5d": 0.098, "Si 3p": 0.27}}, "structure": {"origin_choice": 2, "cell": {"a": 4.186, "c": 10.6}, "sites": [["Y", "2c", 0.25, 0.25, 0.24], ["Au", "2a", 0.75, 0.25, 0], ["Au", "2c", 0.25, 0.25, 0.636], ["Si", "2b", 0.75, 0.25, 0.5], ["Si", "2c", 0.25, 0.25, 0.8632]], "relaxed_in": "r²SCAN", "starting_structure": "a calculated one from the Alexandria database"}, "ground_state": {"method": "r²SCAN", "program": "our DFT code", "energy_above_hull_meV_per_atom": 59, "magnetic_order": "none"}, "notes_on_the_results": {"notes": ["Within 1.5 eV of the Fermi level the density of states, per eV and atom and averaged over about 0.1 eV, is highest (0.50) at the upper end of that range. Within 1.5 eV of the Fermi level it is lowest (0.096) at +0.75 eV.", "The remaining notes are on the crystal's structure and ground state.", "Another structure of this formula, one from the Materials Project in space group I4/mmm, lies 52 meV per atom below the crystal."]}, "run_times": {"this_property": ["Our DFT code, r²SCAN single point with density of states (10 atoms, 324 k-points, 1,792-point k-mesh for the density of states): 27 s on 16 vCPUs (Intel Xeon)."]}}